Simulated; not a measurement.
{"formula": "Pr3SiN3Se2", "space_group": "R-3", "property": "relaxed structure and formation energy", "method": {"name": "r²SCAN", "program": "our DFT code", "known_error": "On compounds of trivalent lanthanides with 4f in the core in our tests, it missed measured volumes by 1.5% and five formation enthalpies by 0.1 eV per atom on average. Its competing phases and elements may have used any of our builds. Put on one zero, their energies agreed within 0.13 meV per atom in nine of ten, but about one magnetic run in fifty ended in another state."}, "notes": ["The hull is built from a list of measured and predicted phases of these elements, in the same method. Most of those were relaxed by a learned potential and then loosely by DFT, which in a few left the potential's cell as it was.", "A label such as Pr1 counts that element's sites, in the structure's order.", "Our list of phases has no other structure of this formula, so none was compared.", "Pr is calculated as trivalent, with its 4f electrons held in the core, so their moment and levels are left out. Its PAW file is pslibrary's, regenerated with an added f projector that was set by agreement with VASP.", "Holding 4f in the core leaves false steps in formation energy from one lanthanide to the next. The energy above the hull mostly cancels these steps. A frozen 4f shell overstates the lanthanides' contraction. In our r²SCAN tests against measured cells, insulators' volumes were typically 2% too large with Pr or Nd and 1 to 2% too small with Dy to Tm, against 0.5% too large with Y, La or Lu.", "The gap in r²SCAN is usually too narrow, but the 4f levels that are left out, above all Pr's and Tb's, can really lie inside a wide gap, and make the real one narrower still."], "structure": {"cell": {"a": 19.085, "c": 10.568}, "sites": [["Pr", "18f", 0.0132, 0.1481, 0.1112], ["Pr", "18f", 0.0185, 0.2524, 0.805], ["Pr", "18f", 0.0691, 0.8463, 0.5414], ["Si", "18f", 0.006, 0.0932, 0.7054], ["N", "18f", 0.0059, 0.0915, 0.325], ["N", "18f", 0.0083, 0.1196, 0.8679], ["N", "18f", 0.0196, 0.1778, 0.6254], ["Se", "18f", 0.0401, 0.2925, 0.2889], ["Se", "18f", 0.0407, 0.5408, 0.6656]], "relaxed_in": "r²SCAN", "before_relaxation": {"source": "a measured one from the Crystallography Open Database", "space_group": "R-3", "cell": {"a": 18.924, "c": 10.373}, "sites": [["Pr", "18f", 0.0138, 0.1476, 0.1149], ["Pr", "18f", 0.021, 0.2544, 0.81], ["Pr", "18f", 0.0855, 0.8565, 0.5162], ["Si", "18f", 0.0079, 0.0943, 0.7016], ["N", "18f", 0.0081, 0.094, 0.3309], ["N", "18f", 0.01, 0.1193, 0.8687], ["N", "18f", 0.0194, 0.1811, 0.6291], ["Se", "18f", 0.0392, 0.2885, 0.3063], ["Se", "18f", 0.0422, 0.542, 0.666]]}}, "values": {"formation_energy_eV_per_atom": -1.825, "energy_above_hull_meV_per_atom": 0, "band_gap_eV": 2.38, "gap_is_direct": false, "least_direct_gap_eV": 2.4, "density_g_per_cm3": 5.83, "volume_Å3_per_atom": 20.58, "magnetic_order_without_4f_moments": "none", "dimensions_of_bonding": 3, "is_polar": false, "nearest_neighbours_Å": {"Si–N": 1.72, "Pr–N": 2.32, "Pr–Se": 2.99}, "neighbours": {"Pr1": "4 N at 2.47 to 2.62 Å, 2 Si at 3.03 and 3.10 Å, 3 Se (1 at 3.08, 1 at 3.09 and 1 at 3.16 Å) and 3 Pr (2 at 3.59 and 1 at 3.77 Å)", "Pr2": "2 N at 2.38 and 2.53 Å (68° apart), 5 Se at 2.99 to 3.31 Å, 1 Si at 3.11 Å and 1 Pr at 3.77 Å", "Pr3": "3 N (1 at 2.32, 1 at 2.42 and 1 at 2.67 Å), 4 Se (3 at 3.01 to 3.28 and 1 at 4.06 Å), 2 Si at 3.18 and 3.44 Å and 5 Pr (2 at 3.87, 2 at 4.02 and 1 at 4.07 Å) [1 more N at 3.52 Å]", "Si": "4 N (1 at 1.72, 2 at 1.74 and 1 at 1.78 Å) [SiN₄ tetrahedron, angles 104 to 115°]", "N1": "2 Si at 1.74 Å (118° apart) and 2 Pr at 2.48 and 2.67 Å", "N2": "1 Si at 1.78 Å and 4 Pr at 2.47 to 2.62 Å", "N3": "1 Si at 1.72 Å and 3 Pr (1 at 2.32, 1 at 2.38 and 1 at 2.42 Å)", "Se1": "6 Pr (5 at 3.01 to 3.31 and 1 at 4.06 Å)", "Se2": "6 Pr at 2.99 to 3.26 Å"}, "shortest_distances_of_other_pairs_Å": {"Si–Si": 2.99}, "lowest_mixture_of_other_formulas": [{"formula": "Pr4N2Se3", "space_group": "C2/c", "share_of_atoms": 0.5, "formation_energy_eV_per_atom": -1.977, "structure_is_from": "the Materials Project"}, {"formula": "Pr3Si6N11", "space_group": "P4bm", "share_of_atoms": 0.37, "formation_energy_eV_per_atom": -1.49, "structure_is_from": "the Materials Project"}, {"formula": "Pr3NSe3", "space_group": "Pnma", "share_of_atoms": 0.13, "formation_energy_eV_per_atom": -2.07, "structure_is_from": "the Materials Project"}], "energy_above_that_mixture_meV_per_atom": -17}, "measured": ["Measured at an unlisted temperature: a = 18.924 Å and c = 10.373 Å (Lissner and Schleid, Zeitschrift für anorganische und allgemeine Chemie 630, 2226, 2004; COD 1534615). The relaxed volume is 3.6% larger. In the measured cell, the relaxed fractional coordinates put the farthest atom 0.38 Å from its measured place.", "Measured on Pr3Se2SiN3 (trigonal): density 6.047 g/cm³ (calculated from X-ray cell).", "Measured on Pr3Se2SiN3 (trigonal): density 6.047 g/cm³ (X-ray density).", "Measured: volume 19.86 Å³/atom (diffraction)."], "notes_on_the_results": {"notes": ["DFT reaches this structure both by itself and after a learned potential has taken the relaxation's first steps. No distortion of lower symmetry was looked for, except any that an order of spins or orbitals brings, so the crystal may be unstable against one.", "Its formula gives only the ratio of its atoms. Judged by their distances, some form Si3N9 groups.", "Through its 4 N and 3 Se, Pr1 shares faces with 3 Pr, edges with 5 Pr and 2 Si, and corners with 6 Pr and 1 Si. Through its 2 N and 5 Se, Pr2 shares a face with 1 Pr, edges with 11 Pr and 1 Si, and corners with 5 Pr. Through its 3 N and 4 Se, Pr3 shares edges with 10 Pr and 1 Si, and corners with 5 Pr and 2 Si. Through its 4 N, Si shares edges with 4 Pr, and corners with 3 Pr and 2 Si (Si–N–Si 118°).", "The formation energy is relative to double hcp Pr, diamond Si, N₂ molecules and trigonal Se.", "The relaxed crystal is itself among the listed phases, one from the Materials Project, and the Materials Project or the COD lists a sample in its space group.", "No moments survive from a start with parallel spins.", "The band gap is indirect, from the zone-boundary point k = (0.5, 0, 0.5) to a point near k = (0, 0, 0.27). At their nearest, the two edges' k-points lie 0.23 Å⁻¹ apart. The least direct gap lies at a point near k = (0.17, −0.08, 0.25). Here k is in the reciprocal axes of the conventional cell."]}, "run_times": {"relaxation_and_ground_state": ["The learned potential PET-OMat, first guess at the structure, which DFT may not use (54 atoms): 15 s on 4 vCPUs (AMD EPYC).", "Our DFT code, r²SCAN single point, 3 runs (54 atoms): from 24 s (3×3×3 k-mesh, spin-polarised) to 24 s (54 k-points) on 16 vCPUs (AMD EPYC), summing to 72 s.", "Our DFT code, r²SCAN relaxation, 2 runs (54 atoms): 26 s (2×2×2 k-mesh, 8 steps) and 30 s (3×3×3 k-mesh, 7 steps) on 16 vCPUs (AMD EPYC).", "Our DFT code, r²SCAN single point with band energies, 4 runs (54 atoms, 3×3×3 k-mesh): from 17 s (bands at 15 k-points) to 42 s (bands at 19 k-points) on 16 vCPUs, summing to 2.0 min.", "Together these used 67 vCPU-minutes."]}}